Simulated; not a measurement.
{"title": "SiH₂Cl* → SiH* + HCl(g), at two bonded surface atoms (Si–SiH₂Cl and Si–H) on otherwise H-covered Si(110)", "sort": "elimination from an adsorbed fragment", "process": "epitaxy on Si from the vapour, or its doping, pretreatment or contamination", "equation": "SiH₂Cl* → SiH* + HCl(g)", "surface": "H-covered Si(110): unreconstructed. Each dangling bond bears H, except at the reacting site. The site is two bonded surface atoms (Si and Si), of which the first bears SiH₂Cl and the second H. In the equation, * marks a group on the surface.", "series": [{"series": "elimination from an adsorbed fragment, as the reaction changes (crystal: Si; face: (110); cover of the other sites: H; site: two bonded surface atoms)", "what_changes": "the reaction", "here": "SiH₂Cl* → SiH* + HCl(g), at two bonded surface atoms (Si–SiH₂Cl and Si–H)"}, {"series": "elimination from an adsorbed fragment, as the face changes (reaction: SiH₂Cl* → SiH* + HCl(g); crystal: Si; cover of the other sites: H)", "what_changes": "the face", "here": "(110), at two bonded surface atoms (Si–SiH₂Cl and Si–H)"}, {"series": "elimination from an adsorbed fragment, as the crystal changes (reaction: SiH₂Cl* → SiH* + HCl(g); face: (110); cover of the other sites: H; site: two bonded surface atoms)", "what_changes": "the crystal", "here": "Si, at two bonded surface atoms (Si–SiH₂Cl and Si–H)"}, {"series": "elimination from an adsorbed fragment, as the site's atoms change (reaction: SiH₂Cl* → SiH* + HCl(g); crystal: Si; face: (110); cover of the other sites: H; site: two bonded surface atoms)", "what_changes": "the site's atoms", "here": "at two bonded surface atoms (Si–SiH₂Cl and Si–H)"}], "method": {"slab": "The slab has 5 atomic layers, and was built at the bulk's r²SCAN+rVV10 lattice constants. Its lowest layer is held, as is the underside's ending of H. The top's reconstruction and cover were chosen, and weren't tested against others. For this record DFT relaxed all but the 24 held atoms of the slab's 87 (Si₆₁H₂₅Cl), in a periodic cell of 11.53 by 10.87 Å at 90° (1.25 nm²) that is 25 Å high.", "dft": "Plane-wave PAW DFT in our DFT code, with a cutoff of 510 eV (around which the plane waves fade out), a 2×2 mesh of k-points shifted from Γ by 0.5 and 0.5 of a step, Gaussian smearing of 0.02 eV and a dipole correction. Each gas is one molecule in a box, at the same cutoff. Structures were converged on r²SCAN+rVV10's own forces, to 0.03 eV/Å unless a doubt says otherwise, by our optimiser, in which a learned potential only chooses the next point. Each energy is then a single point with a search for lower electronic states, magnetic ones included. The values in HSE06-D3(BJ), rev-vdW-DF2, RPBE and ωB97M-V are such single points on r²SCAN+rVV10's structures, and not those methods' own minima or saddles. RPBE has no dispersion term, so can put a state that dispersion binds, as it does a large adsorbed molecule, far too high.", "search": "Paths were searched with the potential PET-MAD (PET-MAD-S 1.6, learned from r²SCAN without spin), with D3(BJ) added. From 1 choice of reacting atoms it relaxed 112 poses with the bonds half made, tried to climb from 16 of them to saddles, and drove the bonds from 10 other starts, and found 26 paths, repeats included. One of the lowest paths was then tried in DFT. Each saddle has a negative curvature in DFT, and was followed down on both sides. A lower path, or another reaction altogether, may exist.", "clusters": "A value “on a cluster” is the slab's in ωB97M-V, plus the named method's less ωB97M-V's on H9ClSi3, which is cut from each structure around the reacting atoms, with H on its 6 cut bonds. A gas is its own cluster. Those runs are our DFT code's, all-electron and scalar-relativistic, with the functionals in x2c-TZVPPall with added diffuse functions, and with no counterpoise correction. CCSD(T) is on restricted Hartree–Fock orbitals, with a frozen core and frozen natural orbitals, in x2c-TZVPPall, and MP2 adds the step to x2c-QZVPPall with diffuse functions, without extrapolating. Whatever the cluster leaves out, such as most of a molecule's binding by dispersion, stays the hybrid's. As a test of the cut, the change from r²SCAN+rVV10 to ωB97M-V in the barrier differs by 0.04 eV between cluster and slab, or 1% of that value.", "zero_point_terms": "They are harmonic, from the vibrations of 5 atoms at and around the reacting bonds, with all the others held. Each is for r²SCAN+rVV10's own states, and needn't suit a method whose value is between others.", "warnings": "The optimiser's points go through the program's interface for dynamics, which can warn of a trajectory's energy whenever the search jumps to an unrelated structure. A real change of electronic state at a given structure shows against its single point, and is then listed as a doubt."}, "known_errors": ["This sort of step hasn't been checked against measurements. Where 17 of our saddles' energies from the gas were set against experiments, mostly for small molecules on silicon and metals, r²SCAN+rVV10 was off by 0.38 eV on average (70% of their mean size), and too low in 16. On the same structures the error was 0.30 eV (55%) in rev-vdW-DF2, 0.28 eV (51%) in RPBE.", "In 94 random steps of this kind, a second search with two to four times the tries found a path more than 0.1 eV lower, or one with no barrier, in 6, where barriers averaged 1.0 eV. Six slower ones hadn't ended, and neither search can find a mechanism that wasn't among its routes.", "On our structures, mostly of non-metals, VASP's single points repeated 133 of r²SCAN+rVV10's barriers to 0.008 eV on average (1% of their mean size), and 159 reaction energies to 0.012 eV (1%). A finer k-mesh moved such values by under 0.01 eV on average (under 1%), and by 0.17 eV at most.", "Energies are electronic ones, extrapolated to no smearing, with no zero-point, thermal or entropy terms and no spin–orbit coupling. They hold for this slab and coverage, and the slab's size wasn't varied for this case."], "reacting_bonds": {"site_and_mechanism": "the group's Cl leaves with one of its own H atoms", "bonds_to_form": ["Cl85–H86"], "bonds_to_break": ["Si84–Cl85", "Si84–H86"]}, "outcome": "One saddle was found on the path. The path's largest rise is from the surface before the step to the products apart.", "values": [{"quantity": "barrier", "definition": "The energy of the saddle less that of the surface before the step.", "eV": {"r²SCAN+rVV10": 2.75, "CCSD(T) on a cluster": 3.12, "HSE06-D3(BJ)": 2.76, "rev-vdW-DF2": 2.49, "RPBE": 2.53, "ωB97M-V": 3.1}, "agreement": "The slab's 4 methods with dispersion span 0.61 eV, or 22% of r²SCAN+rVV10's value.", "zero_point_term_to_add_eV": {"r²SCAN+rVV10": -0.13}}, {"quantity": "reverse barrier", "definition": "The energy of the saddle less that of the path's end.", "eV": {"r²SCAN+rVV10": 0.02, "CCSD(T) on a cluster": 0.12, "HSE06-D3(BJ)": 0.09, "rev-vdW-DF2": 0.03, "RPBE": 0.07, "ωB97M-V": 0.14}, "agreement": "The slab's 4 methods with dispersion span 0.12 eV.", "zero_point_term_to_add_eV": {"r²SCAN+rVV10": -0.03}}, {"quantity": "largest rise", "definition": "Each method's own largest rise from one state to a later one, between the reactants and the products, among the states that it calculated. In r²SCAN+rVV10 it's from the surface before the step to the products apart.", "eV": {"r²SCAN+rVV10": 3.03, "CCSD(T) on a cluster": 3.12, "HSE06-D3(BJ)": 2.96, "rev-vdW-DF2": 2.73, "RPBE": 2.53, "ωB97M-V": 3.1}, "agreement": "The slab's 4 methods with dispersion span 0.37 eV, or 12% of r²SCAN+rVV10's value.", "zero_point_term_to_add_eV": {"r²SCAN+rVV10": -0.12}}, {"quantity": "reaction energy", "definition": "The energy of the products apart less that of the surface before the step. It's negative where the step releases energy. The surface after was relaxed from this path's end, and may not be in its lowest form.", "eV": {"r²SCAN+rVV10": 3.03, "CCSD(T) on a cluster": 3.09, "HSE06-D3(BJ)": 2.96, "rev-vdW-DF2": 2.73, "RPBE": 2.5, "ωB97M-V": 3.06}, "agreement": "The slab's 4 methods with dispersion agree on the sign, and span 0.33 eV, or 11% of r²SCAN+rVV10's value. RPBE, without dispersion, has the same sign as r²SCAN+rVV10.", "zero_point_term_to_add_eV": {"r²SCAN+rVV10": -0.12}}, {"quantity": "reaction energy to the lowest product found", "definition": "The same equation's energy, to the lowest product of a separate search over sites and conformers, which a learned potential proposed and DFT relaxed. No path to that product was calculated. This case's series take this value. Its route or site, before it relaxed: the group's Cl leaves with one of its own H atoms. In it Si84 is bonded to H87, H79 and Si5.", "eV": {"r²SCAN+rVV10": 2.98, "HSE06-D3(BJ)": 2.93, "rev-vdW-DF2": 2.69, "RPBE": 2.46, "ωB97M-V": 3.08}, "agreement": "The slab's 4 methods with dispersion agree on the sign, and span 0.39 eV, or 13% of r²SCAN+rVV10's value. RPBE, without dispersion, has the same sign as r²SCAN+rVV10."}, {"quantity": "reaction energy before anything leaves", "definition": "The energy of the path's end less that of the surface before the step.", "eV": {"r²SCAN+rVV10": 2.73, "CCSD(T) on a cluster": 3.0, "HSE06-D3(BJ)": 2.67, "rev-vdW-DF2": 2.46, "RPBE": 2.45, "ωB97M-V": 2.96}, "agreement": "The slab's 4 methods with dispersion agree on the sign, and span 0.50 eV, or 18% of r²SCAN+rVV10's value. RPBE, without dispersion, has the same sign as r²SCAN+rVV10.", "zero_point_term_to_add_eV": {"r²SCAN+rVV10": -0.1}}, {"quantity": "desorption energy of what leaves", "definition": "The energy of the products apart less that of the path's end. It includes the surface's relaxation afterwards, and no barrier to it was searched for.", "eV": {"r²SCAN+rVV10": 0.3, "CCSD(T) on a cluster": 0.09, "HSE06-D3(BJ)": 0.28, "rev-vdW-DF2": 0.27, "RPBE": 0.04, "ωB97M-V": 0.1}, "agreement": "The slab's 4 methods with dispersion agree on the sign, and span 0.20 eV, or 67% of r²SCAN+rVV10's value. RPBE, without dispersion, has the same sign as r²SCAN+rVV10.", "zero_point_term_to_add_eV": {"r²SCAN+rVV10": -0.02}}], "rate_constants": {"about": "log₁₀ of rates in s⁻¹ over one saddle at one site, by harmonic transition-state theory. Each takes its method's energies, and r²SCAN+rVV10's quantum vibrations of the atoms that the zero-point terms cover, with those under 50 cm⁻¹ raised to that. The spread is that of the methods with dispersion. It isn't the whole error, since tunnelling, other paths, anharmonic motion and the other atoms' entropy are left out. None is given where a barrier is too low for the theory, or from a molecule that the method binds by under 3kT. They haven't been checked against measurements, and aren't rates of growth or etching.", "tables": [{"of": "From the surface before the step over the saddle. The products lie above this saddle, so the whole step can be far slower.", "rates": [{"celsius": 400, "log10_per_second": {"r²SCAN+rVV10": -6.5, "CCSD(T) on a cluster": -9.3, "HSE06-D3(BJ)": -6.6, "rev-vdW-DF2": -4.6, "RPBE": -4.8, "ωB97M-V": -9.1}, "spread_in_decades": 4.7}, {"celsius": 600, "log10_per_second": {"r²SCAN+rVV10": -1.9, "CCSD(T) on a cluster": -4.0, "HSE06-D3(BJ)": -2.0, "rev-vdW-DF2": -0.4, "RPBE": -0.6, "ωB97M-V": -3.9}, "spread_in_decades": 3.6}, {"celsius": 800, "log10_per_second": {"r²SCAN+rVV10": 1.0, "CCSD(T) on a cluster": -0.8, "HSE06-D3(BJ)": 0.9, "rev-vdW-DF2": 2.2, "RPBE": 2.0, "ωB97M-V": -0.7}, "spread_in_decades": 3.0}, {"celsius": 1000, "log10_per_second": {"r²SCAN+rVV10": 3.0, "CCSD(T) on a cluster": 1.5, "HSE06-D3(BJ)": 2.9, "rev-vdW-DF2": 4.0, "RPBE": 3.8, "ωB97M-V": 1.6}, "spread_in_decades": 2.5}]}, {"of": "Backwards from the path's end over the saddle. The molecule can desorb instead, so this doesn't rank gases by how readily they react.", "rates": [{"celsius": 400, "log10_per_second": {"r²SCAN+rVV10": null, "CCSD(T) on a cluster": null, "HSE06-D3(BJ)": 12.0, "rev-vdW-DF2": null, "RPBE": null, "ωB97M-V": null}}, {"celsius": 600, "log10_per_second": {"r²SCAN+rVV10": null, "CCSD(T) on a cluster": null, "HSE06-D3(BJ)": 12.1, "rev-vdW-DF2": null, "RPBE": null, "ωB97M-V": null}}]}]}, "notes": ["HSE06-D3(BJ)'s values are less sure, since the program warned of the saddle (dispersion reference change)."], "states": {"about": "All of these are r²SCAN+rVV10's, unless a key names another method. An atom's number is its place in the cell, and a bonded neighbour is any atom within about 1.3 times the sum of the covalent radii, which at a saddle can be a mere contact. Energies count from the surface before the step, with any arriving gas far away. An imaginary wavenumber is from DFT's curvature along a direction that the optimiser's model gave, so its size is a lower limit. Stiff vibrations are the harmonic ones above 1300 cm⁻¹, of the atoms around the reacting bonds alone. Bader's charges are left out where their basins were doubtful, and on a slab with covalent bonds between like atoms, where their signs can mislead. Löwdin's are on another scale, and are too positive by the electrons that their orbitals miss, as their mean shows. A slab's gap and edges are those of the whole thin slab at its k-points, surface states and underside included, so they aren't the material's own. Those points omit Γ, so they can overstate even the slab's gap, and serve only to compare states. Where a molecule has no bound empty level, its LUMO is a state of its box. The dipole is the whole cell's, and is positive where its positive end is on top.", "in_order": [{"state": "the surface before the step", "is": "a minimum", "energy_eV": 0.0, "lengths_Å": {"Cl85–H86": 2.87, "Si84–Cl85": 2.07, "Si84–H86": 1.48}, "stiff_vibrations_per_cm": [2211, 2243], "bonded_neighbours_Å": {"Si84": "H87 1.48, H86 1.48, Cl85 2.07, Si5 2.36", "Cl85": "Si84 2.07", "H86": "Si84 1.48"}, "loewdin_charges_e": {"Si84": 0.63, "Cl85": -0.25, "H86": -0.07, "mean of all atoms": 0.04}, "gap_eV": {"r²SCAN+rVV10": 2.04, "HSE06-D3(BJ)": 2.48}, "band_edges_from_the_vacuum_eV": {"r²SCAN+rVV10": {"highest_filled": -5.53, "lowest_empty": -3.48}, "HSE06-D3(BJ)": {"highest_filled": -5.77, "lowest_empty": -3.29}}, "dipole_e_Å": -0.17}, {"state": "the path's start", "is": "a minimum", "energy_eV": 0.0, "lengths_Å": {"Cl85–H86": 2.88, "Si84–Cl85": 2.07, "Si84–H86": 1.48}}, {"state": "the saddle", "is": "a saddle", "energy_eV": 2.75, "lengths_Å": {"Cl85–H86": 1.49, "Si84–Cl85": 2.91, "Si84–H86": 1.74}, "angles_deg": {"Si84–Cl85–H86": 28, "Si84–H86–Cl85": 128}, "imaginary_wavenumber_per_cm": 181, "stiff_vibrations_per_cm": [2112], "bonded_neighbours_Å": {"Si84": "H87 1.50, H86 1.74, Si5 2.40", "Cl85": "H86 1.49", "H86": "Cl85 1.49, Si84 1.74"}, "loewdin_charges_e": {"Si84": 0.23, "Cl85": -0.29, "H86": 0.14, "mean of all atoms": 0.04}, "gap_eV": {"r²SCAN+rVV10": 1.67, "HSE06-D3(BJ)": 2.14}, "dipole_e_Å": -0.39}, {"state": "the path's end", "is": "a minimum", "energy_eV": 2.73, "lengths_Å": {"Cl85–H86": 1.37, "Si84–Cl85": 3.23, "Si84–H86": 2.01}, "stiff_vibrations_per_cm": [1806, 2081], "bonded_neighbours_Å": {"Si84": "H87 1.51, H78 1.82, Si5 2.42", "Cl85": "H86 1.37", "H86": "Cl85 1.37"}, "loewdin_charges_e": {"Si84": 0.14, "Cl85": -0.25, "H86": 0.18, "mean of all atoms": 0.04}, "gap_eV": {"r²SCAN+rVV10": 1.58, "HSE06-D3(BJ)": 2.07}, "dipole_e_Å": -0.38, "other_bonds_since_the_reactants": "H78–Si84 formed"}, {"state": "the surface after the step", "is": "a minimum", "stiff_vibrations_per_cm": [2026], "bonded_neighbours_Å": {"Si84": "H87 1.52, H78 1.84, Si5 2.44"}, "loewdin_charges_e": {"Si84": 0.08, "mean of all atoms": 0.04}, "gap_eV": {"r²SCAN+rVV10": 1.58, "HSE06-D3(BJ)": 2.09}, "band_edges_from_the_vacuum_eV": {"r²SCAN+rVV10": {"highest_filled": -5.33, "lowest_empty": -3.75}, "HSE06-D3(BJ)": {"highest_filled": -5.58, "lowest_empty": -3.49}}, "dipole_e_Å": -0.1, "other_bonds_since_the_reactants": "H78–Si84 formed"}, {"state": "the leaving gas", "is": "a molecule of HCl", "lengths_Å": {"Cl85–H86": 1.28}, "stiff_vibrations_per_cm": [2972], "bonded_neighbours_Å": {"Cl85": "H86 1.28", "H86": "Cl85 1.28"}, "loewdin_charges_e": {"Cl85": -0.19, "H86": 0.28, "mean of all atoms": 0.05}, "homo_lumo_gap_eV": {"r²SCAN+rVV10": 7.77, "HSE06-D3(BJ)": 8.29}}]}, "structures": {"about": "Positions in Å of the reacting groups and the atoms that hold them, with the vacuum along +z. The slab is periodic in its plane, so two bonded atoms may be printed a cell apart. The minima and saddles are r²SCAN+rVV10's.", "the path's start": "Si5 5.76 2.70 14.91; H78 3.82 5.93 16.08; Si84 5.56 3.68 17.04; Cl85 6.56 2.44 18.36; H86 6.12 5.04 17.21; H87 4.14 3.68 17.46", "the saddle": "Si5 5.67 2.84 14.92; H78 4.14 5.72 15.98; Si84 5.30 4.39 16.71; Cl85 7.35 3.16 18.36; H86 6.66 4.35 17.80; H87 4.09 3.75 17.33", "the path's end": "Si5 5.66 2.86 14.93; H78 4.20 5.72 15.98; Si84 5.27 4.45 16.72; Cl85 7.72 3.42 18.55; H86 6.86 4.28 17.94; H87 4.00 3.79 17.21"}, "run_times": ["relaxations with the learned potential PET-MAD and D3(BJ) (87 atoms): 29 s on 8 vCPUs (AMD EPYC).", "search for the step's paths with the learned potential PET-MAD and D3(BJ) (87 atoms): 526 s on 16 vCPUs (AMD EPYC).", "r²SCAN+rVV10 relaxation in our DFT code, with the learned potential PET-MAD choosing the steps, 5 runs (85 to 87 atoms): 40 to 141 s each on 16 vCPUs (AMD EPYC, Intel Xeon).", "r²SCAN+rVV10 single point in our DFT code, with a search for lower electronic states, 9 runs (85 to 87 atoms): 46 to 299 s each on 16 vCPUs (AMD EPYC, Intel Xeon).", "r²SCAN+rVV10 search for saddles and their ends in our DFT code, with the learned potential PET-MAD choosing the steps (87 atoms): 176 s on 16 vCPUs (AMD EPYC).", "search for the lowest product with the learned potential PET-MAD and D3(BJ) (87 atoms): 129 s on 16 vCPUs (AMD EPYC).", "r²SCAN+rVV10 relaxation of a molecule in our DFT code, with the learned potential PET-MAD choosing the steps (2 atoms): 12 s on 8 vCPUs (AMD EPYC).", "r²SCAN+rVV10 single point of a molecule in our DFT code, with a search for lower electronic states (2 atoms): 13 s on 8 vCPUs (AMD EPYC).", "rev-vdW-DF2 single point in our DFT code, with a search for lower electronic states, 2 runs (85 to 87 atoms): 34 to 69 s each on 16 vCPUs (AMD EPYC, Intel Xeon).", "RPBE single point in our DFT code, with a search for lower electronic states, 2 runs (85 to 87 atoms): 28 to 31 s each on 16 vCPUs (AMD EPYC).", "HSE06-D3(BJ) single point in our DFT code, with a search for lower electronic states (85 atoms): 20 s on one H100.", "ωB97M-V single point in our DFT code, with a search for lower electronic states (85 atoms): 48 s on one H100.", "rev-vdW-DF2 single point of a molecule in our DFT code, with a search for lower electronic states (2 atoms): 11 s on 8 vCPUs (AMD EPYC).", "RPBE single point of a molecule in our DFT code, with a search for lower electronic states (2 atoms): 7 s on 8 vCPUs (AMD EPYC).", "HSE06-D3(BJ) single point of a molecule in our DFT code, with a search for lower electronic states (2 atoms): 11 s on 8 vCPUs (AMD EPYC).", "ωB97M-V single point of a molecule in our DFT code, with a search for lower electronic states (2 atoms): 26 s on 8 vCPUs (AMD EPYC).", "HSE06-D3(BJ) single point in our DFT code, with a search for lower electronic states (87 atoms): 17 s on one H200.", "ωB97M-V single point in our DFT code, with a search for lower electronic states (87 atoms): 37 s on one H200.", "rev-vdW-DF2 single points on 3 structures in our DFT code, with a search for lower electronic states (87 atoms): 99 s on 16 vCPUs (AMD EPYC).", "RPBE single points on 3 structures in our DFT code, with a search for lower electronic states (87 atoms): 82 s on 16 vCPUs (AMD EPYC).", "HSE06-D3(BJ) single points on 3 structures in our DFT code, with a search for lower electronic states (87 atoms): 37 s on one H200.", "ωB97M-V single points on 3 structures in our DFT code, with a search for lower electronic states (87 atoms): 108 s on one H200.", "r²SCAN+rVV10 force constants by finite differences in our DFT code, 4 runs (85 to 87 atoms): 90 to 191 s each on 16 vCPUs (AMD EPYC).", "r²SCAN+rVV10 force constants by finite differences in our DFT code (2 atoms): 22 s on 8 vCPUs (AMD EPYC).", "single points of a molecule or a capped cluster in HSE06-D3(BJ), ωB97M-V, r²SCAN+rVV10, in a triple-zeta basis, in our DFT code, 5 runs (2 to 13 atoms): 4 to 7 s each on 8 vCPUs (AMD EPYC).", "CCSD(T) of a molecule or a capped cluster in a triple-zeta basis, with MP2 in a quadruple-zeta one, in our DFT code, 5 runs (2 to 13 atoms): 4 to 41 s each on 8 vCPUs (AMD EPYC)."]}